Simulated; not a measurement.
{"formula": "ScNiGa2", "space_group": "Cmcm", "property": "surface energy and work function", "of": {"face": "(0 1 0)", "termination": "Sc, with 2 Ga at 0.60 Å beneath it as cut"}, "method": {"name": "r²SCAN on a slab", "program": "our DFT code", "known_error": "In our r²SCAN tests, work functions were 0.2 eV too low on average and up to 0.7 (37 faces of 16 crystals), and five elements' mean surface energies within 21% of measurement; compounds' are untested."}, "notes": ["The slab has no spin, so any moment that Ni would take up at the face is left out.", "The surface stress is rough: in our test on one face of a metal, it went from 0.8 to 1.9 N/m with the mesh and the thickness.", "The cut breaks 31.1 Sc–Ga (3.12 Å), 7.8 Ga–Ga (2.71 Å), 7.8 Sc–Ni (2.68 Å) and 7.8 Sc–Sc (3.51 Å) bonds per nm², for the two new faces together.", "The slab is bare and stoichiometric. A learned potential (PET-OMat) chose its cut and starting positions, from which r²SCAN relaxed it. A reconstruction may have been missed, and no other thickness was tried."], "values": {"surface_energy_J_per_m2": 1.46, "work_function_eV": 3.45, "tensile_surface_stress_averaged_over_directions_N_per_m": 0.5, "outer_atoms_move_out_from_slab_middle_A": {"Sc": -0.2}}, "structure": {"cell": {"a": 4.007, "b": 9.518, "c": 6.415}, "sites": [["Sc", "4c", 0, 0.0749, 0.25], ["Ni", "4c", 0, 0.7931, 0.25], ["Ga", "8f", 0, 0.3619, 0.0504]], "relaxed_in": "r²SCAN", "starting_structure": "a measured one from the Crystallography Open Database", "slab": {"atoms": 24, "thickness_A": 14.3, "surface_cell": {"a": 4.01, "b": 6.42, "gamma": 90.0}}}, "ground_state": {"method": "r²SCAN", "program": "our DFT code", "energy_above_hull_meV_per_atom": 0, "magnetic_order": "none"}, "repeats": [{"of": "a slab", "report": ["VASP repeated this slab, with its atoms where our DFT code left them. Its figures, with our DFT code's in brackets, are: surface energy 1.46 J/m² (1.46 J/m²); surface stress 0.5 N/m (0.5 N/m); work function 3.45 eV (3.45 eV).", "Its runs were for 2 slabs together."]}], "run_times": {"this_property": ["The learned potential PET-OMat, first guess at the structure, which DFT may not use (8 atoms): 9 s on 4 vCPUs (Intel Xeon).", "The learned potential PET-OMat, screening and relaxations of candidate slabs, 3 runs (at most 112 atoms): from 25 s (1 face) to 2.3 min (13 faces) on 16 vCPUs, summing to 3.2 min.", "Our DFT code, r²SCAN relaxation in a fixed cell, 3 runs (cell with vacuum): from 20 s (16 atoms, 81 k-points, 5 steps) to 33 s (24 atoms, 45 k-points, 4 steps) on 16 vCPUs (AMD EPYC), summing to 79 s.", "Our DFT code, r²SCAN single point, 5 runs: from 11 s (8 atoms, 1,764 k-points) to 43 s (24 atoms, 126 k-points, cell with vacuum) on 16 vCPUs (AMD EPYC), summing to 2.0 min.", "Our DFT code, r²SCAN single point (24 atoms, 98 k-points, cell with vacuum): 3.3 min on 4 vCPUs (Intel Xeon Platinum 8259CL).", "Together these used 2.0 vCPU-hours.", "These runs were for 3 cuts of its faces together."]}}